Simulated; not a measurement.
{"formula": "LaB5O9", "space_group": "P2_1/c", "property": "orbital make-up of the electronic states", "method": {"name": "r²SCAN, with Löwdin's projections of the states", "program": "our DFT code", "known_error": "In our tests on 61 crystals, our DFT code and VASP agreed within 0.05 eV on a centre and 1 point on a share nine times in ten, but another choice of orbitals often changes a share by 10 to 60% of itself, and typically moves a centre by 0.1 eV, or by 0.3 for an early metal's d and 0.7 for a metal's p."}, "notes": ["Our DFT code projects the states on free atoms' orbitals, made orthogonal by Löwdin's method, and our own script averages over energy, so counts and shares are approximate.", "A shell's centre is the mean energy of the middle 80% of its filled states, over all its element's atoms, and its marks are the means around their 10% and 90% points. Its count includes its share of the bonds, so a formally empty shell has one too.", "What a shell has below the lowest energy that is counted, as in the 2s bands of N, O and F, is left out, so its count can be short.", "Energies are from the valence-band top, and states are counted down to −12 eV. A shell may have gaps between its marks, so its centre is a mean and needn't be a level. Weight in a distant band can pull a mark far out, and the centre too.", "The shares of the highest filled and the lowest empty state are means over any states that are degenerate with them. Those within 0.3 eV can differ, since a flatter band nearby can outweigh that state.", "The rest of the states lies in shells that aren't named, such as most elements' outer s, or in no orbital, as between the atoms. Most metals' empty p shells aren't projected on, so their neighbours' counts and shares take in part of that weight.", "The d shell of La is wide enough to take in part of the neighbours' states, so its weight in the filled states can be too high.", "The f shell of La is empty in the free atom, so its count is mixed in from other states, and its weight in the filled states depends much on the projection.", "r²SCAN puts the empty f levels of La too low, so their share of the lowest empty states can be too high.", "The remaining notes are on the crystal's structure and ground state.", "The gap in r²SCAN is typically 20 to 30% too narrow, by our tests."], "structure": {"cell": {"a": 6.45, "b": 11.719, "c": 8.182, "beta": 105.12}, "sites": [["La", "4e", 0.2494, 0.1742, 0.3582], ["B", "4e", 0.1457, 0.0351, 0.7447], ["B", "4e", 0.1886, 0.6299, 0.9083], ["B", "4e", 0.2262, 0.7482, 0.1695], ["B", "4e", 0.2889, 0.0539, 0.0446], ["B", "4e", 0.4821, 0.5983, 0.7738], ["O", "4e", 0.0674, 0.5254, 0.8386], ["O", "4e", 0.1115, 0.7222, 0.7823], ["O", "4e", 0.1379, 0.6601, 0.0659], ["O", "4e", 0.2194, 0.5137, 0.4025], ["O", "4e", 0.2402, 0.1663, 0.0466], ["O", "4e", 0.2792, 0.0999, 0.6758], ["O", "4e", 0.4011, 0.0095, 0.1973], ["O", "4e", 0.4127, 0.699, 0.6629], ["O", "4e", 0.4161, 0.6127, 0.9302]], "relaxed_in": "r²SCAN", "starting_structure": "a measured one from the Crystallography Open Database"}, "values": {"filled_shells": {"La 5d": {"electrons_per_atom": 1.0, "centre_eV": -2.69, "lower_mark_eV": -5.7, "upper_mark_eV": -0.8}, "La 4f": {"electrons_per_atom": 0.2, "centre_eV": -1.76, "lower_mark_eV": -4.8, "upper_mark_eV": -0.4}, "B 2p": {"electrons_per_atom": 1.1, "centre_eV": -5.15, "lower_mark_eV": -7.6, "upper_mark_eV": -2.4}, "O 2p": {"electrons_per_atom": 4.9, "centre_eV": -3.04, "lower_mark_eV": -7.3, "upper_mark_eV": -0.5}}, "shares_within_0.3_eV_of_the_valence_band_top_percent": {"O 2p": 96, "La 5d": 1, "B 2p": 1, "La 4f": 1, "the rest": 2}, "shares_within_0.3_eV_of_the_conduction_band_bottom_percent": {"La 4f": 97, "La 5d": 1, "O 2p": 1}, "shares_of_the_highest_filled_state_percent": {"O 2p": 97, "La 5d": 1, "La 4f": 1, "the rest": 1}, "shares_of_the_lowest_empty_state_percent": {"La 4f": 96, "B 2p": 2, "La 5d": 1, "the rest": 1}}, "ground_state": {"method": "r²SCAN", "program": "our DFT code", "energy_above_hull_meV_per_atom": 0, "magnetic_order": "none"}, "run_times": {"this_property": ["Our DFT code, r²SCAN single point with density of states (60 atoms, 48 k-points, 315-point k-mesh for the density of states): 2.1 min on 16 vCPUs (AMD EPYC)."]}}